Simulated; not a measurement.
{"formula": "MgTi4(PO4)6", "space_group": "R-3", "property": "band gap", "method": {"name": "HSE06, without phonons or spin–orbit coupling, but for the values that name the coupling", "program": "dft"}, "notes": ["Coordinates of k are in the reciprocal axes of the conventional cell."], "structure": {"cell": {"a": 8.577, "c": 20.561}, "sites": [["Mg", "3a", 0, 0, 0], ["Ti", "6c", 0, 0, 0.146], ["Ti", "6c", 0, 0, 0.3687], ["P", "18f", 0.008, 0.2925, 0.7461], ["O", "18f", 0.0124, 0.1922, 0.8081], ["O", "18f", 0.0091, 0.1904, 0.6865], ["O", "18f", 0.0218, 0.1964, 0.4191], ["O", "18f", 0.0276, 0.8433, 0.9241]], "relaxed_in": "r²SCAN", "starting_structure": "a calculated one from the Materials Project"}, "values": {"band_gap_eV": 4.35, "gap_type": "direct", "valence_top_at": "Γ", "conduction_bottom_at": "Γ", "least_direct_gap_eV": 4.35, "band_gap_with_spin_orbit_eV": 4.35}, "ground_state": {"method": "r²SCAN", "program": "dft", "energy_above_hull_meV_per_atom": 0, "band_gap_eV": 3.02, "magnetic_order": "none"}, "notes_on_the_results": {"notes": ["The conduction bands are as low at a point near k = (0, 0, 0.6), to within 0.01 eV.", "Spin–orbit coupling doesn't change the gap in r²SCAN on this structure, and so is taken not to change HSE06's."], "on_the_method": {"known_error": "In our tests on 35 oxides of early transition metals to which it gave over 4 eV, HSE06's gap was always wider than the measured one, mostly an edge of absorption, by 1.0 eV on average."}}, "run_times": {"this_property": ["HSE06 single point with band energies (35 atoms, 16 k-points, bands at 3 k-points): 33 s on 16 vCPUs (AMD EPYC).", "r²SCAN+SOC single point with band energies (35 atoms, 3×3×3 k-mesh, with a search for the band edges over many further k-points): 20 s on 16 vCPUs (AMD EPYC).", "Together these used 14 vCPU-minutes.", "Of these, the runs added for a study of the band edges with spin–orbit coupling (methods run: r²SCAN+SOC) used 5.3 vCPU-minutes.", "A calculation may also rest on runs that weren't added for it."]}}